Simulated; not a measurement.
{"formula": "NiInF6", "space_group": "P-1", "property": "dielectric response", "method": {"name": "r²SCAN+U (U = 2.4 eV on Ni) finite displacements for the vibrations and the Born charges, by forces and Berry phases, and HSE06 perturbation theory for the electronic permittivity, at 0 K, in its magnetic order", "program": "dft", "known_error": "In our tests of this method on magnetic insulators in which HSE06 gave a value, most of them with a U, the electronic permittivity was typically 5% from the measured one (12 crystals, whose mean errors reached 10%), and the static one typically 7% (15, many measured at room temperature, whose mean errors reached 21%)."}, "notes": ["Perturbation theory here doesn't take r²SCAN with spin, so the electronic permittivity is HSE06's, on the same structure.", "The indices and the reflectance, at normal incidence, hold well below the gap and above the vibrations, and the polarisability is by Clausius and Mossotti's relation. A single permittivity is a mean over directions, and the single index and the reflectance follow from the mean electronic permittivity. The principal indices are listed lowest first, and the birefringence is their spread.", "Tensors have x along a and y in the plane of a and b, and a Born tensor is that of the atom at its site's listed position, with a row for each direction of the field. An element's sites are numbered in the structure's order.", "The listed frequencies are harmonic, at Γ and transverse, with each degenerate set given once. Stability away from Γ wasn't calculated.", "The remaining notes are on the crystal's structure and ground state.", "In our tests on five chlorides and bromides, the gap in r²SCAN with a U was up to 1.5 eV too narrow. We have tested no fluoride, whose gap may be several eV too narrow.", "r²SCAN+U can choose the wrong magnetic order, or give one to a crystal that really has none.", "With a U, an order of the d orbitals can distort a crystal far more than it really does."], "caution": "Some of these results are doubtful; see the notes after them.", "structure": {"cell": {"a": 4.911, "b": 4.969, "c": 5.35, "alpha": 64.76, "beta": 62.79, "gamma": 62.14}, "sites": [["Ni", "1a", 0, 0, 0], ["In", "1h", 0.5, 0.5, 0.5], ["F", "2i", 0.0807, 0.7732, 0.7678], ["F", "2i", 0.2385, 0.6139, 0.2445], ["F", "2i", 0.372, 0.0893, 0.765]], "relaxed_in": "r²SCAN+U (U = 2.4 eV on Ni)", "starting_structure": "a calculated one, made by putting other elements into a structure from the Materials Project or the Crystallography Open Database and relaxing it with the learned potential PET-OMat"}, "values": {"static_permittivity": 5.87, "electronic_permittivity": 2.66, "ionic_permittivity": 3.22, "refractive_index": 1.63, "principal_refractive_indices": [1.57, 1.648, 1.67], "birefringence": 0.1, "reflectance_below_the_gap": 0.057, "electronic_polarisability_Å3_per_formula_unit": 8.39, "static_permittivity_tensor": [[5.22, 0.15, -1.07], [0.15, 5.8, 0.38], [-1.07, 0.38, 6.61]], "electronic_permittivity_tensor": [[2.64, 0.1, -0.06], [0.1, 2.6, 0.1], [-0.06, 0.1, 2.73]], "born_charges_e": [{"site": "Ni", "mean": 2.63, "tensor": [[2.6, -0.34, -0.02], [0.44, 2.52, 0.01], [0.02, 0.11, 2.75]]}, {"site": "In", "mean": 3.61, "tensor": [[3.39, 0.64, -0.18], [-0.42, 3.6, 0.15], [-0.22, 0.03, 3.82]]}, {"site": "F1", "mean": -1.02, "tensor": [[-0.55, -0.11, -0.14], [-0.06, -1.43, -0.73], [-0.13, -0.73, -1.08]]}, {"site": "F2", "mean": -1.08, "tensor": [[-1.18, 0.25, -0.46], [0.32, -0.94, 0.31], [-0.45, 0.3, -1.11]]}, {"site": "F3", "mean": -1.02, "tensor": [[-1.27, -0.29, 0.7], [-0.28, -0.69, 0.33], [0.69, 0.36, -1.1]]}], "infrared_active_frequencies_cm-1": [146, 166, 170, 202, 234, 275, 346, 368, 386, 524, 583, 586], "permittivity_that_each_adds": [0.89, 0.55, 0.27, 0.23, 0.09, 0.07, 0.17, 0.1, 0.08, 0.27, 0.27, 0.24], "other_optical_frequencies_cm-1": [140, 154, 238, 269, 277, 298, 325, 447, 596], "highest_polar_longitudinal_frequency_cm-1": 674}, "ground_state": {"method": "r²SCAN+U", "program": "dft", "energy_above_hull_meV_per_atom": 23, "magnetic_order": "ferromagnetic", "kind_of_order_is_decided_in_this_method": false}, "notes_on_the_results": {"notes": ["Of the 3.22 that the ions add to the mean permittivity, 0.89 comes from the vibration at 146 cm⁻¹ (kinetic energy 76% F and 23% In), 0.55 from that at 166 cm⁻¹ (59% F and 36% In) and 0.27 from that at 583 cm⁻¹ (65% F and 35% Ni). The polar vibrations' mean frequency, weighted by what each adds and taken over inverse squares, is 195 cm⁻¹.", "The lowest optical vibration's kinetic energy is 100% F, and the highest one's 100% F.", "Where the gap without exact exchange is narrow or closed, as it is here, HSE06's electronic permittivity can be far off.", "The structure's symmetry forbids piezoelectricity.", "For comparison, the crystal was relaxed again and calculated wholly in PBEsol, with a U of 6.2 eV on Ni. Its volume there is 1.8% larger. Its gap on the k-mesh is then 1.00 eV. That gives a mean electronic permittivity of 3.32 and a static one of 6.73, with the lowest vibration at 129 cm⁻¹. That relaxation, and any run in PBEsol with phonons or Berry phases, count in this record's times, but not in its values.", "The remaining notes are on the crystal's structure and ground state.", "The crystal's relaxation began in space group R-3 with 8 atoms in the primitive cell, and didn't keep that symmetry.", "The magnetic order is undecided, since the lowest states are too close to rank with confidence.", "The gap depends on the order: in r²SCAN+U and on the same k-points, another state, with opposed spins and no net moment, has a gap that is 0.15 eV wider."]}, "run_times": {"this_property": ["r²SCAN+U finite-difference Γ-point phonons with their ground state (8 atoms, 240 k-points, spin-polarised): 5.8 min on 16 vCPUs (Intel Xeon).", "r²SCAN+U single point with Berry-phase polarisation, 25 runs (8 atoms, 448 k-points, spin-polarised): 15 to 49 s each on 16 vCPUs, summing to 12 min.", "HSE06 single point (8 atoms, 100 k-points, spin-polarised): 6.4 min on 16 vCPUs (AMD EPYC).", "HSE06 DFPT permittivity and Born charges with their ground state (8 atoms, 100 k-points, further k-points of its own for the field's response, spin-polarised): 4.8 min on 16 vCPUs (AMD EPYC).", "PBEsol+U single point, 4 runs (8 atoms, spin-polarised): from 10 s (48 k-points, light settings) to 16 s (100 k-points) on 4 vCPUs (AMD EPYC), summing to 50 s.", "PBEsol+U single point (8 atoms, 392 k-points, spin-polarised): 11 s on 16 vCPUs (AMD EPYC).", "PBEsol+U search for the lowest filling of the orbitals, 2 runs (8 atoms, 3×3×3 k-mesh, spin-polarised, light settings): 6 to 12 s each on 4 vCPUs (AMD EPYC).", "PBEsol+U relaxation (8 atoms, 100 k-points, spin-polarised, 8 steps): 12 s on 16 vCPUs (AMD EPYC).", "PBEsol+U single point with band energies, 3 runs (8 atoms, 392 k-points, spin-polarised): from 12 s (bands at 59 k-points) to 14 s (bands at 325 k-points) on 16 vCPUs (AMD EPYC), summing to 39 s.", "PBEsol+U DFPT Γ-point phonons, permittivity and Born charges with their ground state (8 atoms, 240 k-points, further k-points of its own for the field's response, spin-polarised): 1.9 min on 16 vCPUs (Intel Xeon).", "Together these used 8.5 vCPU-hours."]}}